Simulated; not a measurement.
{"formula": "TiZn2", "space_group": "Fd-3m", "property": "orbital make-up of the electronic states", "method": {"name": "r²SCAN, with Löwdin's projections of the states", "program": "our DFT code", "known_error": "In our tests on 61 crystals, our DFT code and VASP agreed within 0.05 eV on a centre and 1 point on a share nine times in ten, but another choice of orbitals often changes a share by 10 to 60% of itself, and typically moves a centre by 0.1 eV, or by 0.3 for an early metal's d and 0.7 for a metal's p."}, "notes": ["Our DFT code projects the states on free atoms' orbitals, made orthogonal by Löwdin's method, and our own script averages over energy, so counts and shares are approximate.", "A shell's centre is the mean energy of the middle 80% of its filled states, over all its element's atoms, and its marks are the means around their 10% and 90% points. Its count includes its share of the bonds, so a formally empty shell has one too.", "In our tests against measurement (in arXiv:1505.05245 and arXiv:2007.11150), r²SCAN put the d states of Zn and Cd 1.6 to 3.2 eV too high.", "Energies are from the Fermi level, and states are counted down to −17 eV. A shell may have gaps between its marks, so its centre is a mean and needn't be a level. Weight in a distant band can pull a mark far out, and the centre too.", "Densities of states are of both spins, and are converged to about 5%, except beside narrow peaks and in dips. Those at the Fermi level are averaged over about 0.1 eV, so beside a steep edge they take in its tail.", "The rest of the states lies in shells that aren't named, such as most elements' outer s, or in no orbital, as between the atoms. Most metals' empty p shells aren't projected on, so their neighbours' counts and shares take in part of that weight.", "The remaining notes are on the crystal's structure and ground state.", "r²SCAN can give a metal moments that are too large, or that the real one lacks, and can choose the wrong order."], "structure": {"origin_choice": 2, "cell": {"a": 7.077}, "sites": [["Ti", "8a", 0.125, 0.125, 0.125], ["Zn", "16d", 0.5, 0.5, 0.5]], "relaxed_in": "r²SCAN", "starting_structure": "a calculated one from the Open Quantum Materials Database"}, "values": {"filled_shells": {"Ti 3d": {"electrons_per_atom": 3.2, "centre_eV": -1.32, "lower_mark_eV": -4.3, "upper_mark_eV": -0.4}, "Zn 3d": {"electrons_per_atom": 9.9, "centre_eV": -7.57, "lower_mark_eV": -8.3, "upper_mark_eV": -7.0}}, "states_at_the_fermi_level_per_eV_per_atom": 0.41, "mean_states_per_eV_per_atom_in_ranges_from_the_fermi_level": {"−1.5 to 0 eV": 0.7, "−0.3 to 0 eV": 0.44, "0 to 0.3 eV": 0.42, "0 to 1.5 eV": 0.62}, "shares_at_the_fermi_level_percent": {"Ti 3d": 68, "Zn 3d": 2, "the rest": 30}, "states_at_the_fermi_level_per_eV_per_atom_of_its_element": {"Ti 3d": 0.84, "Zn 3d": 0.012}}, "ground_state": {"method": "r²SCAN", "program": "our DFT code", "energy_above_hull_meV_per_atom": 0, "magnetic_order": "ferromagnetic"}, "notes_on_the_results": {"notes": ["Within 1.5 eV of the Fermi level the density of states, per eV and atom and averaged over about 0.1 eV, is highest (1.34) at −1.05 eV. It stays above half of that from −1.28 to −0.68 eV. Within 1.5 eV of the Fermi level it is lowest (0.37) at +0.35 eV."]}, "run_times": {"this_property": ["Our DFT code, r²SCAN single point with density of states (6 atoms, 9×9×9 k-mesh, 16×16×16 k-mesh for the density of states, spin-polarised): 31 s on 4 vCPUs (AMD EPYC)."]}}